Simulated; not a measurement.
{"material": "amorphous Si₆₄H₂₅C₁₁ at 2.160 g/cm³", "nominal_atomic_percent": {"C": 11.0, "H": 25.0, "Si": 64.0}, "how_its_cells_were_made": "Learned potentials (NEPs) cooled 6 melts of about 120 atoms (starting temperature 2600 to 3300 K) at 5.7 to 27 K/ps, at the stated density. Of several coolings of each, the amorphous one of lowest energy was annealed by the learned potential PET-MAD. The amorphous ones were 5 from NEP89 and 1 from the NEP fitted to PBEsol. VASP, in r²SCAN+rVV10 without spin, then relaxed each glass's atoms at 0 K. Springs hindered gas molecules from forming while it was hot, and where there is Si they also hinder any O from bonding to C or H. The density is an input. So fast a quench leaves far more dangling bonds than a real film has, and the composition may really crystallise or unmix.", "caution": "Some of these results are doubtful; see the notes after them.", "remarks": ["Some of these results are doubtful; see the notes after them."], "cell": "Number 1 of 6. One cell's values scatter about the glass's.", "atoms_in_the_cell": {"C": 13, "H": 30, "Si": 77}, "structure": {"method": "A learned potential's quench, last relaxed in r²SCAN+rVV10 by our DFT code.", "cubic_cell_side_angstrom": 12.177, "positions_angstrom": {"C": [[2.42, 4.71, 10.48], [11.29, 5.26, 11.78], [8.62, 11.75, 10.69], [10.22, 2.56, 11.52], [6.76, 3.18, 9.6], [5.56, 3.11, 10.54], [0.99, 1.79, 9.93], [9.9, 4.54, 9.13], [11.36, 5.04, 0.96], [7.96, 5.47, 11.94], [12.17, 2.79, 9.24], [7.78, 4.48, 0.9], [11.34, 2.08, 0.28]], "H": [[9.85, 1.75, 10.88], [8.38, 10.95, 11.38], [7.45, 3.51, 0.52], [1.36, 3.48, 0.99], [5.79, 2.5, 11.42], [8.7, 5.1, 11.23], [1.44, 4.37, 10.8], [5.3, 4.1, 10.91], [4.67, 2.69, 10.07], [10.92, 1.37, 1.01], [9.36, 2.95, 12.07], [9.34, 3.7, 8.7], [7.58, 3.7, 10.1], [10.5, 4.97, 8.32], [9.21, 0.57, 1.04], [7.03, 5.66, 11.39], [6.78, 0.32, 8.44], [2.78, 4.09, 9.66], [7.15, 2.18, 9.36], [3.11, 4.59, 11.33], [6.82, 1.96, 1.3], [9.19, 5.29, 9.46], [8.72, 4.31, 1.43], [1.28, 4.66, 2.75], [0.63, 3.53, 8.71], [5.12, 5.89, 10.72], [7.9, 0.38, 10.8], [8.32, 6.44, 0.12], [1.88, 2.37, 10.21], [9.59, 12.13, 11.0]], "Si": [[2.35, 6.53, 10.01], [2.45, 2.02, 4.09], [9.91, 7.86, 5.43], [8.22, 10.48, 2.75], [0.43, 1.02, 11.57], [7.26, 7.22, 2.76], [2.33, 10.44, 9.23], [9.08, 7.43, 7.61], [11.44, 10.42, 1.35], [10.22, 11.66, 5.66], [2.54, 5.47, 2.8], [5.95, 8.72, 9.85], [8.56, 2.37, 4.0], [10.97, 10.1, 9.21], [2.88, 9.25, 2.75], [4.65, 6.84, 9.68], [0.76, 5.44, 6.58], [5.49, 11.86, 11.43], [6.0, 8.03, 4.56], [1.8, 9.87, 11.33], [1.29, 11.07, 2.61], [4.39, 4.2, 2.39], [0.8, 7.07, 8.27], [3.62, 2.66, 6.06], [3.72, 11.65, 5.94], [2.93, 4.74, 6.72], [3.72, 1.98, 2.08], [7.52, 1.19, 5.75], [8.89, 9.9, 4.87], [1.98, 7.41, 1.73], [8.02, 5.42, 6.88], [6.85, 9.71, 5.97], [9.2, 0.71, 7.38], [11.2, 7.12, 11.34], [11.27, 2.09, 7.54], [4.57, 10.13, 8.67], [10.37, 8.31, 0.99], [9.85, 11.94, 2.12], [11.96, 10.97, 11.28], [0.52, 0.35, 6.76], [5.75, 0.93, 1.37], [3.7, 8.22, 4.68], [2.29, 6.34, 4.93], [11.01, 3.83, 10.43], [5.91, 4.29, 4.23], [3.46, 11.18, 0.11], [11.81, 10.38, 6.99], [1.53, 9.13, 7.47], [3.69, 1.03, 7.72], [1.76, 12.13, 4.76], [6.08, 6.1, 5.75], [5.93, 11.7, 5.18], [8.9, 11.1, 8.94], [0.49, 7.38, 3.57], [11.66, 9.25, 4.75], [9.24, 4.35, 5.17], [10.97, 6.41, 2.27], [6.44, 4.08, 7.97], [6.11, 11.4, 2.87], [10.89, 7.75, 9.14], [1.73, 0.48, 8.75], [4.73, 9.96, 1.63], [9.22, 6.28, 3.81], [8.07, 8.79, 1.2], [10.58, 1.05, 3.92], [7.6, 9.21, 8.17], [12.11, 3.39, 1.43], [0.14, 2.69, 3.74], [1.3, 7.66, 11.71], [5.43, 0.08, 9.02], [2.1, 0.6, 1.03], [3.64, 9.44, 6.62], [11.44, 3.78, 5.75], [6.26, 9.61, 12.02], [6.53, 5.11, 2.15], [4.81, 5.7, 7.67], [5.95, 2.84, 6.04]]}}, "density": {"method": "It's an input.", "g_per_cm3": 2.16}, "pressure": {"method": "The static pressure at that density, in r²SCAN+rVV10 by our DFT code.", "known_error": "It was within 1.5 GPa of VASP's in 19 films. It depends on the quench, and isn't a prediction of a deposited film's stress.", "gpa": 1.8}, "thermal_conductivity": {"method": "Calculated by the harmonic theory of Allen and Feldman, in r²SCAN+rVV10 without spin, by our plane-wave PAW DFT code. That relaxed the cell's atoms again at its volume, to 0.003 eV/Å, and found its force constants by perturbation theory, at 500 eV and the k-point (¼, ¼, ¼). They were interpolated to 4×4×4 wavevectors, with the long-ranged forces of the Born charges. A mode's diffusivity sums its couplings to the others by the heat flux, and we gave that sum's delta function a Gaussian's standard deviation of 1.2 meV, which is four spacings of the lower half of the modes. The modes have Bose–Einstein statistics, and the structure is frozen at every temperature. Anharmonicity, the long free paths of sound waves, any electrons' heat and a film's interfaces are left out.", "known_error": "It failed its check, and can read far too low. For 17 films of silicon nitride, silicon and carbon at room temperature, it gave a median 0.7 of the measured value, and 0.4 to 1.0 for eight in ten. It told them apart no better than one constant does. Hydrogenated silicon came out at a third of the measured value, and a bulk diamond-like carbon at under a tenth. Three carbon films read 0.8 to 1.5 at room temperature, and 0.4 to 0.9 at 100 K.", "cautions": ["Some of these results are doubtful; see the notes after them."], "at_300_k_w_per_m_k": 0.635, "along_x_y_and_z_at_300_k_w_per_m_k": [0.619, 0.608, 0.678], "by_temperature_w_per_m_k": {"100 K": 0.382, "150 K": 0.5, "200 K": 0.568, "250 K": 0.609, "300 K": 0.635, "400 K": 0.664, "500 K": 0.678, "600 K": 0.687}, "notes_on_the_results": {"cautions": ["In this cell, halving or doubling the Gaussian changes the value at 100 K by 15%."]}}, "dielectric_response": {"method": "Perturbation theory in r²SCAN+rVV10 by our DFT code, on a shifted 2×2×2 mesh, with the ions' part from the harmonic modes at Γ. One soft mode can dominate that part in a cell.", "known_error": "These weren't checked against measurements, and defect levels in a quenched cell's gap can inflate them. In 16 cells the electronic constant was a median 7% above that of a method in VASP, and the static one 11%.", "electronic_dielectric_constant": 14.7, "static_dielectric_constant": 16.4, "mean_born_charges_e": {"C": -0.96, "H": -0.14, "Si": 0.22}}, "notes_on_the_results": {"caution": ["Some or all of this glass's cells have partly unmixed, into domains about as wide as a cell. So the values can depend on the cell's size, and needn't be a uniform glass's."], "remarks": ["The cells together hold free molecules, which a real film might lose: 1 CH4."]}, "run_times": ["r²SCAN+rVV10 relaxation, perturbation theory with a field and Allen–Feldman sums in our DFT code (120 atoms): 1,590 s on 16 vCPUs (AMD EPYC)."]}